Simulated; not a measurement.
{"series": "The hops that limit the travel of guests between the sites in orthorhombic Si2N2O, at the charge +2", "what_changes": "the guest", "about": "These values are gathered from the members' own records, and the series may have further members that aren't given here. A pair of members is compared in the methods that have both. The methods disagree on it if two put it in opposite orders, each by more than any stated margin, and it's otherwise too close to tell if one is within that margin. Signs are counted likewise. A percentage is null where the mean size is within the margin. Agreement between methods doesn't show that they're right.", "quantities": [{"quantity": "the migration volume, in Å³", "methods_and_checks": ["Plane-wave PAW DFT, from supercells' stresses, with each method on its own lattice. This kind missed its check against measurements. The main methods missed five measured migration volumes, all small, by 93% of their mean size on average. Only one was in a host with a gap, germanium, where r²SCAN has the right sign but over twice the size. No saddle's anisotropy was checked. A migration volume can depend on the supercell's size, mostly in oxides and Ge. In r²SCAN a larger supercell changed 13 of 77 migration volumes by over 10% and 0.5 Å³, with a median of 19% among those. Ten of them were among the 32 in oxides, and two among the five in Ge."], "members": [{"member": "an interstitial Be"}, {"member": "an interstitial Ca"}, {"member": "an interstitial Cr"}, {"member": "an interstitial Fe"}, {"member": "an interstitial Ge"}, {"member": "an interstitial Hf"}, {"member": "an interstitial Mg"}, {"member": "an interstitial Mn"}, {"member": "an interstitial Mo"}, {"member": "an interstitial Sn"}, {"member": "an interstitial Ta"}, {"member": "an interstitial Ti"}, {"member": "an interstitial W", "note": "By the search, a change of spin on the way could lower the barrier."}, {"member": "an interstitial Zn"}, {"member": "an interstitial Zr"}, {"member": "an interstitial vanadium", "r²SCAN": 8.3, "HSE06": 7.0, "PBEsol": 8.1}]}]}